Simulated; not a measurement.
{"formula": "AuI", "space_group": "P4_2/ncm", "property": "infrared spectrum", "method": {"name": "r²SCAN+rVV10, from the harmonic vibrations at Γ and the Born charges, with the response to a field in r²SCAN", "program": "dft", "known_error": "In our tests of r²SCAN on 200 measured infrared and Raman lines of 41 crystals, half of the frequencies were within 1.6% and nine in ten within 7%, soft ones worst, but no intensity was compared with a measurement."}, "notes": ["Only a few kinds of bond are examined in naming a mode's motion, so it may also stretch others.", "The lines are at their harmonic, transverse frequencies. Stability away from Γ wasn't calculated. Intensities are areas, averaged over directions and for a mole of the formula as it's written. A relative one has the largest as 100, and is null where symmetry forbids the line. Brackets give the direction of the field that is absorbed. Only the main shares of the kinetic energy are given.", "The values leave out spin–orbit coupling.", "The remaining notes are on the crystal's structure and ground state.", "In our tests on compounds of Rh, Ir, Pd, Pt or Au with oxygen or a halogen, the gap in r²SCAN+rVV10 was typically 30 to 50% narrower than HSE06's, which may itself be too wide.", "With spin–orbit coupling a gap in r²SCAN+rVV10 is usually too narrow, so it needn't be nearer the real one than the gap without."], "caution": "Some of these results are doubtful; see the notes after them.", "structure": {"origin_choice": 2, "cell": {"a": 4.249, "c": 14.137}, "sites": [["Au", "4c", 0, 0, 0.5], ["I", "4e", 0.25, 0.25, 0.1528]], "relaxed_in": "r²SCAN+rVV10", "starting_structure": "a measured one from the Crystallography Open Database"}, "values": {"infrared_active_lines": 6, "strongest_line_cm-1": 194, "its_intensity_km_per_mol": 8.73, "total_intensity_km_per_mol": 24.2, "highest_polar_longitudinal_frequency_cm-1": 197, "lines": [{"frequency_cm-1": 18, "symmetry": "Eu (⊥ c)", "relative_intensity": 0, "raman_active": false, "kinetic_energy": "Au 76%, I 24%"}, {"frequency_cm-1": 26, "symmetry": "B1u", "relative_intensity": null, "raman_active": false, "kinetic_energy": "Au 71%, I 29%"}, {"frequency_cm-1": 34, "symmetry": "Eg", "relative_intensity": null, "raman_active": true, "kinetic_energy": "I 100%"}, {"frequency_cm-1": 45, "symmetry": "Eu (⊥ c)", "relative_intensity": 48, "raman_active": false, "kinetic_energy": "Au 63%, I 37%"}, {"frequency_cm-1": 50, "symmetry": "Eu (⊥ c)", "relative_intensity": 35, "raman_active": false, "kinetic_energy": "I 63%, Au 37%"}, {"frequency_cm-1": 56, "symmetry": "A2u (∥ c)", "relative_intensity": 6, "raman_active": false, "kinetic_energy": "Au 87%"}, {"frequency_cm-1": 60, "symmetry": "B1u", "relative_intensity": null, "raman_active": false, "kinetic_energy": "Au 80%, I 20%"}, {"frequency_cm-1": 72, "symmetry": "A1u", "relative_intensity": null, "raman_active": false, "kinetic_energy": "Au 100%"}, {"frequency_cm-1": 72, "symmetry": "B2u", "relative_intensity": null, "raman_active": false, "kinetic_energy": "Au 100%"}, {"frequency_cm-1": 98, "symmetry": "Eg", "relative_intensity": null, "raman_active": true, "kinetic_energy": "I 100%"}, {"frequency_cm-1": 148, "symmetry": "B2g", "relative_intensity": null, "raman_active": true, "kinetic_energy": "I 100%", "motion": "stretches Au–I"}, {"frequency_cm-1": 153, "symmetry": "Eu (⊥ c)", "relative_intensity": 89, "raman_active": false, "kinetic_energy": "Au 64%, I 36%", "motion": "stretches Au–I"}, {"frequency_cm-1": 154, "symmetry": "A1g", "relative_intensity": null, "raman_active": true, "kinetic_energy": "I 100%", "motion": "stretches Au–I"}, {"frequency_cm-1": 194, "symmetry": "A2u (∥ c)", "relative_intensity": 100, "raman_active": false, "kinetic_energy": "Au 52%, I 48%", "motion": "stretches Au–I"}, {"frequency_cm-1": 200, "symmetry": "B1u", "relative_intensity": null, "raman_active": false, "kinetic_energy": "I 51%, Au 49%", "motion": "stretches Au–I"}]}, "ground_state": {"method": "r²SCAN+rVV10", "program": "dft", "energy_above_hull_meV_per_atom": 4, "magnetic_order": "none"}, "notes_on_the_results": {"notes": ["By symmetry, the optical modes are A1g + B2g + 2Eg, seen in Raman spectra alone; 2A2u + 4Eu, seen in infrared spectra alone; and A1u + 3B1u + B2u, seen in neither.", "The second strongest line, at 153 cm⁻¹, is 89% as strong as the strongest, so a small error could make them change places.", "The Born charges, as means over directions and each element's atoms, are 0.76 for Au and −0.76 for I. A line's dipole needn't follow from the mean Born charges, since their principal values run from 0.35 to 1.27 for Au.", "The lowest vibration at Γ, at 18 cm⁻¹, is too near zero to tell whether the crystal would distort."]}, "run_times": {"this_property": ["r²SCAN+rVV10 finite-difference Γ-point phonons with their ground state (8 atoms, 64 k-points): 22 s on 16 vCPUs (AMD EPYC).", "r²SCAN DFPT permittivity and Born charges with their ground state (8 atoms, 64 k-points, further k-points of its own for the field's response): 21 s on 16 vCPUs (AMD EPYC).", "Together these used 11 vCPU-minutes."]}}